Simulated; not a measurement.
{"formula": "Ti3Fe2Ni", "space_group": "P4/mmm", "property": "optical response and colour of a metal", "method": {"name": "r²SCAN", "program": "dft", "known_error": "In our tests on 21 metals, its reflectance near 633 nm missed the measured one by 4 percentage points in the median, but by 19 to 28 in copper, TiN and AuAl₂, and in an earlier test by 38 in VN."}, "notes": ["The spectrum is that of independent particles, without local fields or spin–orbit coupling. The free electrons' damping isn't calculated, but taken as 0.1 eV. The transitions between bands are smeared by 0.1 eV, and their lifetimes, which would smooth peaks and dips, are left out.", "A reflectance is a flat surface's at normal incidence, and the colour is that of its mirror reflection in daylight. They and ε are means over polarisations. The film is free-standing and has that mean ε, and the sunlight is AM1.5G. The sphere is far smaller than the wavelength, and a value for a range is a mean over photon energy. The dip is the lowest clear local minimum from 390 to 750 nm, and its place is only rough.", "These are the figures of the magnetic order that is given, and can change much with that order. The plasma energy and colour can be far off if the moments are false.", "The lowest plasmon is taken as the first energy at which ε₁ rises through zero with an ε₂ under 2, or under 5 if that zero is sharp. The strongest peak of energy loss can lie far higher. Over 8 eV ε₁ often grazes zero, so the plasmon can be many eV wide, and another zero could have counted. Its energy hasn't been tested against measurement.", "The remaining notes are on the crystal's structure and ground state.", "r²SCAN puts the magnetic metals Cr, Fe and Co too low in energy beside many of their compounds, so one that has been made can seem unstable, most of all where that element is among its competing phases.", "r²SCAN can give a metal moments that are too large, or that the real one lacks, and can choose the wrong order."], "structure": {"cell": {"a": 2.994, "c": 8.898}, "sites": [["Ti", "1a", 0, 0, 0], ["Ti", "2g", 0, 0, 0.3291], ["Fe", "2h", 0.5, 0.5, 0.1705], ["Ni", "1d", 0.5, 0.5, 0.5]], "relaxed_in": "r²SCAN", "starting_structure": "a calculated one from the Alexandria database"}, "values": {"unscreened_plasma_energy_of_free_electrons_eV": 4.8, "least_unscreened_plasma_energy_over_polarisations_eV": 4.44, "polarisation_of_plasmon_and_onset": "across c", "lowest_plasmon_eV": 15.5, "interband_onset_eV": null, "reflectance_percent": {"450 nm": 48, "550 nm": 49, "633 nm": 53, "650 nm": 54}, "permittivity_at_633_nm": {"ε1": 2.7, "ε2": 21}, "dip_in_reflectance": {"wavelength_nm": 500, "reflectance_percent": 48}, "interband_ε2": {"0.5 eV": 31, "0.75 eV": 31, "1 eV": 29, "1.25 eV": 25, "1.5 eV": 23, "2 eV": 20, "3 eV": 21, "5 eV": 12}, "colour_CIELAB": {"L*": 76, "a*": 2, "b*": 1, "C*": 2}, "sunlight_absorbed_by_an_opaque_piece_percent": 44, "daylight_through_a_10_nm_film_percent": 23, "width_of_hyperbolic_range_eV": 0.0, "absorption_of_a_small_sphere_in_water_um2_per_um3": {"400 to 700 nm": 11, "700 to 1350 nm": 5.3}, "mean_interband_ε2_from_800_to_2500_nm": 27}, "ground_state": {"method": "r²SCAN", "program": "dft", "energy_above_hull_meV_per_atom": 15, "magnetic_order": "ferrimagnetic"}, "notes_on_the_results": {"notes": ["The free electrons' plasma energy is 4.80 eV (5.0 across c and 4.4 along c). The plasmon is given for light polarised across c, where the crystal conducts best. That polarisation's ε₁ first rises through zero at 1.29 eV, but with an ε₂ of 24 that is too damped to count as a plasmon. The lowest zero that is sharp, or has little loss, is the plasmon at 15.50 eV.", "Up to 8 eV, the mean ε₂ of the transitions between bands has a local peak of 25 at 3.3 eV. For light polarised across c, the ε₂ of the transitions between bands is already over 1 at 0.3 eV, the lowest energy that is looked at, so no onset is given. A clear window, in which it stays under 1 just above the plasmon, is looked for only where the plasmon lies under 5 eV.", "The absorption of a small sphere of it in water has no strong, clear peak between 0.5 and 5 eV, but rises to 40 μm² per μm³ by 5 eV. The sphere's plasmon needs ε₁ near −3.5 and a small ε₂.", "From 0.97 eV to 1.28 eV, ε₁ is negative for one polarisation and positive for another, and that is the widest of several such stretches. But to count as hyperbolic it has to be larger in size than ε₂ in both, and no such range is 0.05 eV wide. Within that stretch it comes nearest at 1.17 eV, where ε is −2.3 + 25i across c and 2.1 + 31i along c."]}, "run_times": {"this_property": ["r²SCAN single point with independent-particle optics (6 atoms, 1,152 k-points, 104 bands, k·p interpolation between the k-points, spin-polarised): 2.0 min on 4 vCPUs (AMD EPYC)."]}}